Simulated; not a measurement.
{"formula": "MgHfRhPt", "space_group": "F-43m", "property": "optical response and colour of a metal", "method": {"name": "r²SCAN", "program": "dft", "known_error": "In our tests on 21 metals, its reflectance near 633 nm missed the measured one by 4 percentage points in the median, but by 19 to 28 in copper, TiN and AuAl₂, and in an earlier test by 38 in VN."}, "notes": ["The spectrum is that of independent particles, without local fields or spin–orbit coupling. The free electrons' damping isn't calculated, but taken as 0.1 eV. The transitions between bands are smeared by 0.1 eV, and their lifetimes, which would smooth peaks and dips, are left out.", "A reflectance is a flat surface's at normal incidence, and the colour is that of its mirror reflection in daylight. They and ε are means over polarisations. The film is free-standing and has that mean ε, and the sunlight is AM1.5G. The sphere is far smaller than the wavelength, and a value for a range is a mean over photon energy. The dip is the lowest clear local minimum from 390 to 750 nm, and its place is only rough.", "The lowest plasmon is taken as the first energy at which ε₁ rises through zero with an ε₂ under 2, or under 5 if that zero is sharp. The strongest peak of energy loss can lie far higher. Over 8 eV ε₁ often grazes zero, so the plasmon can be many eV wide, and another zero could have counted. Its energy hasn't been tested against measurement."], "structure": {"cell": {"a": 6.404}, "sites": [["Mg", "4a", 0, 0, 0], ["Hf", "4b", 0.5, 0.5, 0.5], ["Rh", "4c", 0.25, 0.25, 0.25], ["Pt", "4d", 0.75, 0.75, 0.75]], "relaxed_in": "r²SCAN", "starting_structure": "a calculated one from the Alexandria database"}, "values": {"unscreened_plasma_energy_of_free_electrons_eV": 6.07, "lowest_plasmon_eV": 12.28, "interband_onset_eV": null, "reflectance_percent": {"450 nm": 37, "550 nm": 34, "633 nm": 49, "650 nm": 54}, "permittivity_at_633_nm": {"ε1": -3.4, "ε2": 6.8}, "dip_in_reflectance": {"wavelength_nm": 520, "reflectance_percent": 33}, "interband_ε2": {"0.5 eV": 33, "0.75 eV": 33, "1 eV": 28, "1.25 eV": 12, "1.5 eV": 9.1, "2 eV": 6.2, "3 eV": 9.5, "5 eV": 11}, "plasmonic_quality_−ε1/ε2_at_633_nm": 0.5, "colour_CIELAB": {"L*": 67, "a*": 11, "b*": 0, "C*": 11}, "sunlight_absorbed_by_an_opaque_piece_percent": 39, "daylight_through_a_10_nm_film_percent": 49, "absorption_of_a_small_sphere_in_water_um2_per_um3": {"400 to 700 nm": 23, "700 to 1350 nm": 6.4}, "mean_interband_ε2_from_800_to_2500_nm": 23}, "ground_state": {"method": "r²SCAN", "program": "dft", "energy_above_hull_meV_per_atom": 28, "magnetic_order": "none"}, "notes_on_the_results": {"notes": ["The mean ε₁ first rises through zero at 2.13 eV, but with an ε₂ of 7.0 that is too damped to count as a plasmon. The lowest zero that is sharp, or has little loss, is the plasmon at 12.28 eV.", "Up to 8 eV, the mean ε₂ of the transitions between bands has local peaks of 13 at 3.8 eV and 12 at 5.2 eV. It is already over 1 at 0.3 eV, the lowest energy that is looked at, so no onset is given. A clear window, in which it stays under 1 just above the plasmon, is looked for only where the plasmon lies under 5 eV.", "Between 0.5 and 5 eV, a small sphere of it in water absorbs with its most prominent peak at 2.00 eV, where its cross-section for each volume is 32 μm² per μm³ and ε is −2.5 + 6.6i. By 5 eV that cross-section has risen further, to 38. The sphere's plasmon needs ε₁ near −3.5 and a small ε₂."]}, "run_times": {"this_property": ["r²SCAN single point with independent-particle optics (4 atoms, 1,024 k-points, 73 bands, k·p interpolation between the k-points): 22 s on 4 vCPUs (AMD EPYC)."]}}